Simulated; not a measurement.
{"formula": "GeSe2", "space_group": "Ibam", "property": "effective masses", "method": {"name": "r²SCAN+rVV10 without spin–orbit coupling or phonons, as the bare bands' conductivity masses, averaged over each edge's carriers at 300 K", "program": "The DFT code and BoltzTraP2 26.3.1", "known_error": "In our tests against HSE06 with spin–orbit coupling, r²SCAN's mean masses were 8% off for the electrons of 12 semiconductors and 13% off for the holes of nine, which were mostly too light."}, "notes": ["A carrier's mass is the harmonic mean over directions.", "The distance to the next band is the least at one k-point, among the states within 0.1 eV of the edge.", "Coordinates of k are in the reciprocal axes of the conventional cell.", "The remaining notes are on the crystal's structure and ground state.", "The gap in r²SCAN+rVV10 is typically 20 to 30% too narrow, by our tests."], "caution": "Some of these results are doubtful; see the notes after them.", "structure": {"cell": {"a": 6.254, "b": 9.082, "c": 6.135}, "sites": [["Ge", "4a", 0, 0, 0.25], ["Se", "8j", 0.2165, 0.1319, 0]], "relaxed_in": "r²SCAN+rVV10", "starting_structure": "a calculated one from the Alexandria database"}, "values": {"electron_mass_mₑ": 0.49, "electron_masses_by_direction_mₑ": {"along b": 0.41, "along c": 0.52, "along a": 0.56}, "electron_density_of_states_mass_mₑ": 0.48, "effective_density_of_conduction_states_at_300_K_per_cm3": 8.4e+18, "conduction_bottom_at": "zone-boundary point k = (0, 1, 0)", "distance_to_the_next_conduction_band_eV": 2.05, "hole_mass_mₑ": 1.5, "hole_masses_by_direction_mₑ": {"along a": 1.3, "along c": 1.6, "along b": 1.7}, "hole_density_of_states_mass_mₑ": 2.6, "effective_density_of_valence_states_at_300_K_per_cm3": 1.1e+20, "valence_top_at": "near k = (0.66, 0, 0)", "distance_to_the_next_valence_band_eV": 0.16}, "ground_state": {"method": "r²SCAN+rVV10", "program": "dft", "energy_above_hull_meV_per_atom": 40, "magnetic_order": "none"}, "notes_on_the_results": {"notes": ["HSE06 puts the valence top at Γ, so the holes' masses may differ from these.", "With spin–orbit coupling the valence top is at Γ, so the holes' masses may differ from these.", "The remaining notes are on the crystal's structure and ground state.", "The crystal lies 40 meV per atom above another structure of this formula, one from the Materials Project in space group I-42d, whose strongest bonds, judged by their lengths, form a three-dimensional network."]}, "run_times": {"this_property": ["r²SCAN+rVV10 single point with band energies, 3 runs (6 atoms, 48 k-points): from 6 s (bands at 1 k-point) to 8 s (bands at 69 k-points) on 4 vCPUs (AMD EPYC), summing to 22 s.", "r²SCAN+rVV10 single point with band energies, 4 runs (6 atoms, 48 k-points): from 7 s (bands at 320 k-points) to 10 s (bands at 279 k-points) on 16 vCPUs (AMD EPYC), summing to 32 s.", "BoltzTraP2, band interpolation and Boltzmann transport (6 atoms, 3 bands, 622 irreducible k-points): 23 s on 4 vCPUs (AMD EPYC).", "Together these used 12 vCPU-minutes."]}}